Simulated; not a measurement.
{"formula": "YZnAl", "space_group": "C2/m", "property": "electric field gradients and quadrupole couplings", "method": {"name": "r²SCAN", "program": "dft", "known_error": "In our tests on 74 crystals, none a known magnet or with a U, 83 quadrupole couplings lay typically 10% from the measured ones, but small ones can be far off, and in four salts with nearly degenerate d orbitals Fe's Mössbauer splittings were mostly 1.6 to 3 times too large."}, "notes": ["The gradients are for atoms at rest. Vzz is the tensor's principal value of largest size. A coupling is the size of eQVzz/h, for the isotope's tabulated quadrupole moment Q (Stone, IAEA, INDC(NDS)-0833, 2021).", "The gradients are those of the magnetic state, whose order, uneven filling of the orbitals or slight distortion can give a site a gradient or an asymmetry that the structure's symmetry forbids. Where it makes a site's atoms differ, the largest is given. An NQR line leaves out the hyperfine field of that order, which would split it."], "caution": "Some of these results are doubtful; see the notes after them.", "values": {"sites": {"Y": {"Vzz_1e21_V_per_m2": -3.66, "asymmetry": 0.57}, "Zn": {"Vzz_1e21_V_per_m2": 3.52, "asymmetry": 0.04, "isotope": "67Zn", "quadrupole_coupling_size_MHz": 10.4, "highest_NQR_line_MHz": 3.11}, "Al": {"Vzz_1e21_V_per_m2": 1.77, "asymmetry": 0.13, "Vzz_axis": "at 83° to its shortest bond (to Zn)", "isotope": "27Al", "quadrupole_coupling_size_MHz": 6.29, "highest_NQR_line_MHz": 1.88}}}, "structure": {"cell": {"a": 10.465, "b": 4.433, "c": 7.186, "beta": 132.65}, "sites": [["Y", "4i", 0.0324, 0, 0.2852], ["Zn", "4i", 0.337, 0, 0.2935], ["Al", "4i", 0.3335, 0, 0.8778]], "relaxed_in": "r²SCAN", "starting_structure": "a calculated one from the Alexandria database"}, "ground_state": {"method": "r²SCAN", "program": "dft", "energy_above_hull_meV_per_atom": 2, "magnetic_order": "ferromagnetic"}, "notes_on_the_results": {"notes": ["By Löwdin's projections, Al's p orbital along the axis of Vzz holds 0.90 electrons, and the two across it 0.97 each on average. These counts move charge from anions to cations, so they compare only between sites with like neighbours, and to about 0.03 electron. In our tests an imbalance of under 0.2 electron followed the gradient poorly.", "At Y and Zn, a coarser mesh of k-points may change the gradient by up to a quarter, or by 0.04 × 10²¹ V/m² where it is small.", "The remaining notes are on the crystal's structure and ground state.", "DFT often gives a metal weak moments that the real one lacks, so this one's may not be real."]}, "run_times": {"this_property": ["r²SCAN single point with electric field gradients, 2 runs (6 atoms, spin-polarised): 77 s (1,568 k-points) and 2.3 min (3,456 k-points) on 16 vCPUs (Intel Xeon).", "r²SCAN single point (6 atoms, 768 k-points, spin-polarised): 35 s on 16 vCPUs (Intel Xeon).", "Together these used 67 vCPU-minutes."]}}